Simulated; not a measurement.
{"formula": "AgAsF6", "space_group": "P-31c", "property": "relaxed structure and formation energy", "method": {"name": "r²SCAN", "program": "dft", "known_error": "On oxides and halides in our tests, it missed measured formation enthalpies by 0.07 eV per atom and volumes by 1% on average. Its competing phases and elements may have used one too. Put on one zero, their energies agreed within 0.13 meV per atom in nine of ten, but about one magnetic run in fifty ended in another state."}, "notes": ["A learned potential took the relaxation's first steps, and DFT finished it. No distortion of lower symmetry was looked for, except any that an order of spins or orbitals brings, so the crystal may be unstable against one.", "The hull is built from a list of measured and predicted phases of these elements, in the same method. Most of those were relaxed by a learned potential and then loosely by DFT, which in a few left the potential's cell as it was.", "In our tests the cohesive energies of 22 transition metals missed by 0.4 eV per atom on average, and a compound carries its elements' errors in proportion.", "The formation energy is relative to fcc Ag, black As (not its usual form) and F₂ molecules.", "r²SCAN puts Cu's and Ag's filled d levels too high, so such a compound's gap is typically 1 to 2 eV too narrow, and can close."], "values": {"formation_energy_eV_per_atom": -2.078, "energy_above_hull_meV_per_atom": 0, "cohesive_energy_eV_per_atom": 3.45, "band_gap_eV": 2.87, "gap_is_direct": true, "least_direct_gap_eV": 2.87, "density_g_per_cm3": 4.38, "volume_Å3_per_atom": 14.06, "magnetic_order": "none", "dimensions_of_bonding": 3, "is_polar": false, "nearest_neighbours_Å": {"As–F": 1.74, "Ag–F": 2.47}, "neighbours": {"Ag": "6 F at 2.47 Å [AgF₆ octahedron, angles 85 to 97°]", "As": "6 F at 1.74 Å [AsF₆ octahedron]", "F": "1 As at 1.74 Å and 1 Ag at 2.47 Å (As–F–Ag 131°)"}, "lowest_mixture_of_other_formulas": [{"formula": "Ag(AsF6)2", "space_group": "P-1", "share_of_atoms": 0.703, "formation_energy_eV_per_atom": -2.079, "structure_is_by_analogy": true}, {"formula": "As2F8", "space_group": "P2_1/m", "share_of_atoms": 0.156, "formation_energy_eV_per_atom": -2.247, "structure_is_by_analogy": true}, {"formula": "Ag5F4", "space_group": "C2/m", "share_of_atoms": 0.141, "formation_energy_eV_per_atom": -1.064, "structure_is_from": "our own calculations"}], "energy_above_that_mixture_meV_per_atom": -116}, "structure": {"cell": {"a": 5.153, "c": 9.784}, "sites": [["Ag", "2c", "1/3", "2/3", 0.25], ["As", "2b", 0, 0, 0], ["F", "12i", 0.0349, 0.2918, 0.603]], "relaxed_in": "r²SCAN", "before_relaxation": {"source": "a calculated one from the Alexandria database", "space_group": "P-31c", "cell": {"a": 5.334, "c": 10.077}, "sites": [["Ag", "2c", "1/3", "2/3", 0.25], ["As", "2b", 0, 0, 0], ["F", "12i", 0.0158, 0.28, 0.602]]}}, "notes_on_the_results": {"notes": ["Through its 6 F, Ag shares corners with 6 As. Through its 6 F, As shares corners with 6 Ag.", "Another structure of this formula, one from Alexandria in space group R-3, lies 1 meV per atom below the crystal, which counts as a tie, and has nearly the same volume.", "No moments survive from a start with parallel spins.", "The band gap is direct, at Γ."]}, "run_times": {"relaxation_and_ground_state": ["The learned potential PET-MAD, first guess at the structure, which DFT may not use (16 atoms): 20 s on 4 vCPUs (AMD EPYC).", "r²SCAN single point (16 atoms, 48 k-points, spin-polarised): 10 s on 4 vCPUs (AMD EPYC).", "r²SCAN relaxation (16 atoms, 48 k-points, 8 steps): 17 s on 4 vCPUs (AMD EPYC).", "r²SCAN relaxation (16 atoms, 196 k-points, 2 steps): 8 s on 16 vCPUs (AMD EPYC).", "r²SCAN single point with band energies, 2 runs (16 atoms, 48 k-points): 7 s (bands at 3 k-points) and 13 s (bands at 51 k-points) on 4 vCPUs (AMD EPYC).", "Together these used 6.6 vCPU-minutes."]}}